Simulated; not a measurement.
{"formula": "Rb3PbMg2Cl9", "space_group": "P-3m1", "property": "relaxed structure and formation energy", "method": {"name": "r²SCAN+rVV10", "program": "dft"}, "notes": ["A learned potential took the relaxation's first steps, and DFT finished it. No distortion of lower symmetry was looked for, except any that an order of spins or orbitals brings, so the crystal may be unstable against one.", "The values with spin–orbit coupling rest on a further run, with no atom moved. All the others leave it out. In our tests on four compounds of Pb, formation energies lay 0.12 eV per atom below measured enthalpies on average without the coupling, and 0.03 below with it.", "The hull is built from a list of measured and predicted phases of these elements, in the same method. Most of those were relaxed by a learned potential and then loosely by DFT, which in a few left the potential's cell as it was.", "Without spin–orbit coupling, which lowers free atoms of Tl, Pb, Bi and Po, the cohesive energy is too high.", "A label such as Rb1 counts that element's sites, in the structure's order.", "The formation energy is relative to bcc Rb, fcc Pb, hcp Mg and Cl₂ molecules.", "Our list of phases has no other structure of this formula, so none was compared.", "Without spin–orbit coupling, the gap in r²SCAN+rVV10 of a halide of Tl or Pb is typically about 10% too narrow.", "With spin–orbit coupling a gap in r²SCAN+rVV10 is usually too narrow, so it needn't be nearer the real one than the gap without."], "values": {"formation_energy_eV_per_atom": -2.109, "energy_above_hull_meV_per_atom": 37, "cohesive_energy_eV_per_atom": 3.51, "band_gap_eV": 4.55, "gap_is_direct": false, "least_direct_gap_eV": 4.85, "density_g_per_cm3": 3.31, "volume_Å3_per_atom": 27.78, "magnetic_order": "none", "formation_energy_with_spin_orbit_eV_per_atom": -2.088, "band_gap_with_spin_orbit_eV": 3.79, "least_direct_gap_with_spin_orbit_eV": 4.17, "dimensions_of_bonding": 3, "is_polar": false, "nearest_neighbours_Å": {"Mg–Cl": 2.47, "Pb–Cl": 2.8, "Rb–Cl": 3.59}, "neighbours": {"Rb1": "12 Cl (6 at 3.60 and 6 at 3.63 Å) [RbCl₁₂ cuboctahedron]", "Rb2": "12 Cl (3 at 3.59, 6 at 3.64 and 3 at 3.90 Å) [RbCl₁₂ cuboctahedron]", "Pb": "6 Cl at 2.80 Å [PbCl₆ octahedron, angles 86 to 94°]", "Mg": "6 Cl (3 at 2.47 and 3 at 2.51 Å) [MgCl₆ octahedron]", "Cl1": "2 Mg at 2.51 Å (180° apart) and 4 Rb (2 at 3.59 and 2 at 3.63 Å)", "Cl2": "1 Mg at 2.47 Å, 1 Pb at 2.80 Å and 4 Rb (1 at 3.60, 2 at 3.64 and 1 at 3.90 Å)"}, "lowest_mixture_of_other_formulas": [{"formula": "Rb3Mg2Cl7", "space_group": "I4/mmm", "share_of_atoms": 0.4, "formation_energy_eV_per_atom": -2.31, "structure_is_from": "Alexandria"}, {"formula": "RbMgCl3", "space_group": "P6_3/mmc", "share_of_atoms": 0.333, "formation_energy_eV_per_atom": -2.307, "structure_is_from": "the Materials Project"}, {"formula": "RbPb2Cl5", "space_group": "P2_1/c", "share_of_atoms": 0.267, "formation_energy_eV_per_atom": -1.698, "structure_is_by_analogy": true}], "energy_above_that_mixture_meV_per_atom": 37}, "structure": {"cell": {"a": 7.27, "c": 9.103}, "sites": [["Rb", "1a", 0, 0, 0], ["Rb", "2d", "1/3", "2/3", 0.3195], ["Pb", "1b", 0, 0, 0.5], ["Mg", "2d", "1/3", "2/3", 0.8487], ["Cl", "3e", 0.5, 0, 0], ["Cl", "6i", 0.1755, 0.8245, 0.6882]], "relaxed_in": "r²SCAN+rVV10", "before_relaxation": {"source": "a calculated one from the Alexandria database", "space_group": "P-3m1", "cell": {"a": 7.405, "c": 9.261}, "sites": [["Rb", "1a", 0, 0, 0], ["Rb", "2d", "1/3", "2/3", 0.3147], ["Pb", "1b", 0, 0, 0.5], ["Mg", "2d", "1/3", "2/3", 0.8467], ["Cl", "3e", 0.5, 0, 0], ["Cl", "6i", 0.1755, 0.8245, 0.6878]]}}, "notes_on_the_results": {"notes": ["Through its 6 Cl, Pb shares corners with 6 Mg. Through its 6 Cl, Mg shares corners with 3 Pb and 3 Mg (Mg–Cl–Mg 180°). That count leaves out Rb.", "No moments survive from a start with parallel spins.", "The band gap is indirect, from K to A. The least direct gap lies at M."], "on_the_method": {"known_error": "On compounds with a large volume per atom in our tests, it missed measured formation enthalpies by 0.06 eV per atom and volumes by 1.7% on average. Its competing phases and elements may have used any of our builds. Put on one zero, their energies agreed within 0.13 meV per atom in nine of ten, but about one magnetic run in fifty ended in another state."}}, "run_times": {"relaxation_and_ground_state": ["The learned potential PET-MAD, first guess at the structure, which DFT may not use (15 atoms): 19 s on 4 vCPUs (Intel Xeon).", "r²SCAN+rVV10 single point, 3 runs (15 atoms): from 10 s (18 k-points) to 18 s (100 k-points) on 4 vCPUs (Intel Xeon), summing to 40 s.", "r²SCAN+rVV10 relaxation (15 atoms, 36 k-points, 5 steps): 8 s on 16 vCPUs (AMD EPYC).", "r²SCAN+rVV10 single point with band energies (15 atoms, 36 k-points, bands at 25 k-points): 6 s on 16 vCPUs (Intel Xeon).", "r²SCAN+rVV10 single point with band energies (15 atoms, 36 k-points, bands at 12 k-points): 17 s on 4 vCPUs (Intel Xeon).", "r²SCAN+rVV10+SOC single point with band energies, 2 runs (15 atoms, 18 k-points): 14 s (bands at 8 k-points) and 17 s (with a search for the band edges over many further k-points) on 16 vCPUs (Intel Xeon).", "Together these used 17 vCPU-minutes."]}}